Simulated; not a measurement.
{"formula": "Ba2MnTe3", "space_group": "Pnma", "property": "band gap and magnetic moments under pressure", "method": {"name": "r²SCAN+rVV10, from cells of slightly less and more volume with the shape and atoms relaxed, at 0 K", "program": "dft", "known_error": "In our tests of r²SCAN on nine mostly stiff crystals without moments, the gap's dE/d ln V was on average 1.0 eV from the measured one and its dE/dP 7 meV per GPa, though a soft crystal's error per GPa can be many times that, and those tests say nothing of a magnet's slopes."}, "notes": ["The slopes leave out spin–orbit coupling, which can change them.", "The remaining notes are on the crystal's structure and ground state.", "Without a U, the gap in r²SCAN+rVV10 of a compound with moments on an open d shell can be several times too narrow.", "With spin–orbit coupling a gap in r²SCAN+rVV10 is usually too narrow, so it needn't be nearer the real one than the gap without.", "r²SCAN+rVV10 can choose the wrong magnetic order, or give one to a crystal that really has none."], "caution": "The crystal's structure or ground state is in some doubt; see the notes after the results.", "values": {"gap_slope_with_pressure_meV_per_GPa": -72.5, "gap_slope_with_log_volume_eV": 2.42, "least_direct_gap_slope_with_log_volume_eV": 2.42, "log_moment_slope_with_log_volume": 0.09, "hydrostatic_bulk_modulus_GPa": 33.4}, "structure": {"cell": {"a": 9.706, "b": 4.737, "c": 18.956}, "sites": [["Ba", "4c", 0.0805, 0.25, 0.2121], ["Ba", "4c", 0.2481, 0.25, 0.9583], ["Mn", "4c", 0.1309, 0.25, 0.6354], ["Te", "4c", -0.0001, 0.25, 0.3993], ["Te", "4c", 0.186, 0.25, 0.7757], ["Te", "4c", 0.3802, 0.25, 0.5714]], "relaxed_in": "r²SCAN+rVV10", "starting_structure": "a measured one from the Crystallography Open Database"}, "ground_state": {"method": "r²SCAN+rVV10", "program": "dft", "energy_above_hull_meV_per_atom": 0, "band_gap_eV": 1.54, "band_gap_with_spin_orbit_eV": 1.41, "magnetic_order": "antiferromagnetic"}, "notes_on_the_results": {"notes": ["With 2% less and more volume (steps of 0.02 in ln V), and the shape and atoms relaxed, in the same magnetic order, the pressure changes by +0.70 and −0.64 GPa, which is a bulk modulus of 33.4 GPa. Each 1% of volume changes a by 0.40%, b by 0.27% and c by 0.33%.", "The r²SCAN+rVV10 gap changes by −50 meV when squeezed and by +47 meV when stretched, so dE/d ln V is 2.42 eV and dE/dP is −72.5 meV per GPa.", "The gap stays direct, so the least direct gap has nearly the same slope.", "The integral of the spin density's size, which is 0.82 μB per atom, changes by −0.18% when squeezed and by +0.17% when stretched, so d ln m/d ln V is 0.09.", "The remaining notes are on the crystal's structure and ground state.", "The ground state's band edges weren't searched for again with spin–orbit coupling, so its gap with that may be too wide."]}, "run_times": {"this_property": ["r²SCAN+rVV10 relaxation in a fixed cell, 7 runs (48 atoms, 24 k-points, spin-polarised): from 75 s (1 step) to 3.6 min (5 steps) on 16 vCPUs (AMD EPYC), summing to 18 min.", "r²SCAN+rVV10 single point with band energies, 3 runs (48 atoms, 24 k-points, bands at 28 k-points, spin-polarised): 2.5 to 3.2 min each on 16 vCPUs (AMD EPYC), summing to 8.2 min.", "Together these used 6.9 vCPU-hours."]}}